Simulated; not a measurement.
{"series": "A molecule breaks one of a surface atom's bonds (the proton's relay: none; the surface: Si(100)-(2×1), with one H on each dimer atom; the site: 1; the bond: to *SiH (a dimer bond); the atom's end groups: H; the atom's bonds to the solid: 3; the O atoms in its back bonds: 1)", "what_changes": "the etchant", "about": "These values are gathered from the members' own records, and the series may have further members that aren't given here. A pair of members is compared in the methods that have both. The methods disagree on it if two put it in opposite orders, each by more than any stated margin, and it's otherwise too close to tell if one is within that margin. Signs are counted likewise. A percentage is null where the mean size is within the margin. Agreement between methods doesn't show that they're right.", "quantities": [{"quantity": "the largest rise on the whole way from the reactants to the products, any desorption included, in eV", "methods_and_checks": [{"for": ["F₂", "HCl"], "about": "Plane-wave PAW DFT on slabs in the DFT code, with no zero-point terms. A learned potential proposed the structures, r²SCAN+rVV10 converged them, and any other method is a single point on those. Where 17 saddles from the same search were set against experiments, mostly for small molecules on silicon and metals, r²SCAN+rVV10's energy from the gas was off by 0.38 eV on average (70% of their mean size), and too low in 16. Against seven measured activation energies of eliminations from silanes, halodisilanes and germanes in the gas, r²SCAN+rVV10 with zero-point terms was off by 0.18 eV on average (8%), and missed our mark on the changes between like reactions (0.28 eV off, or about 100% of their mean size). On those molecules ωB97M-V (7%) and CCSD(T) (5%) met our marks. The highest step of one atom's removal didn't predict the measured activation energies of eight whole etches of Si and SiO₂, and missed our mark. Three of those, all by halogens or their atoms, had a stage for which no path to a stable product was found, and the other five were off by 0.8 eV on average (about 80%). RPBE has no dispersion term, so can put a state that dispersion binds, as it does a large adsorbed molecule, far too high. The methods' agreement is therefore also counted without it. A value “on a cluster” is a hybrid's on the slab, corrected to the named method on a cluster that is cut from it, and so isn't independent of that hybrid's."}, {"for": ["H₂O₂"], "about": "Plane-wave PAW DFT on slabs in the DFT code, with no zero-point terms. A learned potential proposed the structures, r²SCAN+rVV10 converged them, and any other method is a single point on those. Where 17 saddles from the same search were set against experiments, mostly for small molecules on silicon and metals, r²SCAN+rVV10's energy from the gas was off by 0.38 eV on average (70% of their mean size), and too low in 16. Against seven measured activation energies of eliminations from silanes, halodisilanes and germanes in the gas, r²SCAN+rVV10 with zero-point terms was off by 0.18 eV on average (8%), and missed our mark on the changes between like reactions (0.28 eV off, or about 100% of their mean size). On those molecules ωB97M-V (7%) and CCSD(T) (5%) met our marks. The highest step of one atom's removal didn't predict the measured activation energies of eight whole etches of Si and SiO₂, and missed our mark. Three of those, all by halogens or their atoms, had a stage for which no path to a stable product was found, and the other five were off by 0.8 eV on average (about 80%). RPBE has no dispersion term, so can put a state that dispersion binds, as it does a large adsorbed molecule, far too high. The methods' agreement is therefore also counted without it."}], "members": [{"member": "F₂", "note": "No saddle was found. Its own record lists a doubt. A search for the etchant's first reaction there has a record of its own. Its path was found by leading the etchant in along one line, and a free one may react elsewhere first. Its molecule's second half binds only later, and may well land elsewhere.", "r²SCAN+rVV10": 0.0}, {"member": "HCl", "note": "Its own record lists a doubt.", "r²SCAN+rVV10": 1.51, "CCSD(T) on a cluster": 1.8, "HSE06-D3(BJ)": 1.64, "rev-vdW-DF2": 1.44, "RPBE": 1.59, "ωB97M-V": 1.73}, {"member": "H₂O₂", "note": "No path was found. A search for the etchant's first reaction there has a record of its own."}]}, {"quantity": "the reaction energy, in eV", "methods_and_checks": [{"for": ["F₂", "HCl"], "about": "Plane-wave PAW DFT on slabs in the DFT code, with no zero-point terms. A learned potential proposed the structures, r²SCAN+rVV10 converged them, and any other method is a single point on those. Where 17 saddles from the same search were set against experiments, mostly for small molecules on silicon and metals, r²SCAN+rVV10's energy from the gas was off by 0.38 eV on average (70% of their mean size), and too low in 16. Against seven measured activation energies of eliminations from silanes, halodisilanes and germanes in the gas, r²SCAN+rVV10 with zero-point terms was off by 0.18 eV on average (8%), and missed our mark on the changes between like reactions (0.28 eV off, or about 100% of their mean size). On those molecules ωB97M-V (7%) and CCSD(T) (5%) met our marks. The highest step of one atom's removal didn't predict the measured activation energies of eight whole etches of Si and SiO₂, and missed our mark. Three of those, all by halogens or their atoms, had a stage for which no path to a stable product was found, and the other five were off by 0.8 eV on average (about 80%). RPBE has no dispersion term, so can put a state that dispersion binds, as it does a large adsorbed molecule, far too high. The methods' agreement is therefore also counted without it. A value “on a cluster” is a hybrid's on the slab, corrected to the named method on a cluster that is cut from it, and so isn't independent of that hybrid's."}, {"for": ["H₂O₂"], "about": "Plane-wave PAW DFT on slabs in the DFT code, with no zero-point terms. A learned potential proposed the structures, r²SCAN+rVV10 converged them, and any other method is a single point on those. Where 17 saddles from the same search were set against experiments, mostly for small molecules on silicon and metals, r²SCAN+rVV10's energy from the gas was off by 0.38 eV on average (70% of their mean size), and too low in 16. Against seven measured activation energies of eliminations from silanes, halodisilanes and germanes in the gas, r²SCAN+rVV10 with zero-point terms was off by 0.18 eV on average (8%), and missed our mark on the changes between like reactions (0.28 eV off, or about 100% of their mean size). On those molecules ωB97M-V (7%) and CCSD(T) (5%) met our marks. The highest step of one atom's removal didn't predict the measured activation energies of eight whole etches of Si and SiO₂, and missed our mark. Three of those, all by halogens or their atoms, had a stage for which no path to a stable product was found, and the other five were off by 0.8 eV on average (about 80%). RPBE has no dispersion term, so can put a state that dispersion binds, as it does a large adsorbed molecule, far too high. The methods' agreement is therefore also counted without it."}], "members": [{"member": "F₂", "note": "Its own record lists a doubt. A search for the etchant's first reaction there has a record of its own. It's to the lowest product found. The path's own is -8.37 eV in r²SCAN+rVV10.", "r²SCAN+rVV10": -8.45, "CCSD(T) on a cluster": -8.57, "HSE06-D3(BJ)": -8.26, "rev-vdW-DF2": -8.03, "RPBE": -7.43, "ωB97M-V": -8.59}, {"member": "HCl", "note": "Its own record lists a doubt.", "r²SCAN+rVV10": -1.28, "CCSD(T) on a cluster": -1.31, "HSE06-D3(BJ)": -1.25, "rev-vdW-DF2": -1.18, "RPBE": -0.72, "ωB97M-V": -1.38}, {"member": "H₂O₂", "note": "Its own record lists a doubt. A search for the etchant's first reaction there has a record of its own.", "r²SCAN+rVV10": -5.74, "HSE06-D3(BJ)": -5.59, "rev-vdW-DF2": -5.38, "RPBE": -4.72, "ωB97M-V": -5.84}], "agreement": {"margin": 0.03, "all methods but CCSD(T) on a cluster and RPBE": {"on_each_member's_sign": {"agree": 3, "disagree": 0}, "on_each_pair's_order": {"agree": 3, "disagree": 0}}, "all methods": {"on_each_member's_sign": {"agree": 3, "disagree": 0}, "on_each_pair's_order": {"agree": 3, "disagree": 0}}, "HSE06-D3(BJ) against r²SCAN+rVV10": {"on_each_member's_sign": {"agree": 3, "disagree": 0}, "on_each_pair's_order": {"agree": 3, "disagree": 0}, "mean_difference": 0.123, "mean_absolute_difference_as_percent_of_the_mean_size": 2.4, "mean_absolute_difference_in_changes_between_members_as_percent_of_their_mean_size": 2.2}, "rev-vdW-DF2 against r²SCAN+rVV10": {"on_each_member's_sign": {"agree": 3, "disagree": 0}, "on_each_pair's_order": {"agree": 3, "disagree": 0}, "mean_difference": 0.293, "mean_absolute_difference_as_percent_of_the_mean_size": 5.7, "mean_absolute_difference_in_changes_between_members_as_percent_of_their_mean_size": 4.5}, "ωB97M-V against r²SCAN+rVV10": {"on_each_member's_sign": {"agree": 3, "disagree": 0}, "on_each_pair's_order": {"agree": 3, "disagree": 0}, "mean_difference": -0.113, "mean_absolute_difference_as_percent_of_the_mean_size": 2.2, "mean_absolute_difference_in_changes_between_members_as_percent_of_their_mean_size": 0.6}, "RPBE against r²SCAN+rVV10": {"on_each_member's_sign": {"agree": 3, "disagree": 0}, "on_each_pair's_order": {"agree": 3, "disagree": 0}, "mean_difference": 0.867, "mean_absolute_difference_as_percent_of_the_mean_size": 16.8, "mean_absolute_difference_in_changes_between_members_as_percent_of_their_mean_size": 6.4}, "CCSD(T) on a cluster against r²SCAN+rVV10": {"on_each_member's_sign": {"agree": 2, "disagree": 0}, "on_each_pair's_order": {"agree": 1, "disagree": 0}, "mean_difference": -0.075, "mean_absolute_difference_as_percent_of_the_mean_size": 1.5, "mean_absolute_difference_in_changes_between_members_as_percent_of_their_mean_size": 1.3}}}]}